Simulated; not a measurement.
{"property": "core-level binding energies and their shifts (XPS)", "surface": "AlN(0001), with three F for every four top Al atoms", "species": "Hf(NMe2)4 (tetrakis(dimethylamido)hafnium), adsorbed whole. Its Hf is bonded to 2 F of the surface; 2 of its N are each bonded to 1 Al of the surface. Within the slab 6 Al–F bonds opened and 1 Al–F bond formed.", "structure_from": "r²SCAN+rVV10 in our DFT code relaxed it, after a search with a learned potential. It's the lowest structure found in which the adsorbate stays whole, and its reactions, which may lead lower, weren't searched for. In that functional it lies at -5.26 eV from the clean slab and the free adsorbate.", "series": ["Core levels after adsorption of Hf(NMe2)4 on F-ended (0001) faces of semiconductors, changing the compound", "Core levels after adsorption of Hf(NMe2)4 on AlN(0001), changing how the surface is ended"], "slab": "The slab was cut from the bulk crystal, with 4 bilayers, and H on three in four of the back's N atoms, which fills its bands. The lowest 2 bilayers and those H are held. The top's arrangement is the lowest in DFT of several that annealing with the learned potential PET-MAD-S proposed. Here its cell has 52 N, 48 Al, 33 H, 9 F, Hf and 8 C in all, on 1.00 nm², which makes 1.00 of the added species per nm². The slab is undoped, so the field of the crystal's spontaneous polarisation isn't screened by carriers. Its lowest empty level lies at its back, which narrows its gap and can take an adsorbate's electron. In the pattern that was calculated for this cell, two F in three lean into uneven bridges.", "definition": "A binding energy is the energy that takes one electron out of that atom's core shell, with the other electrons relaxed and the nuclei held, as in the main line of an X-ray photoelectron spectrum (XPS). It counts from the clean face's vacuum level, with the substrate's own lines held where they are on the clean face, as spectra are aligned in practice. A measured spectrum counts from the sample's Fermi level, and so lies several eV lower, so it's the distances between the lines here, the substrate's included, that compare with one. A shift is this line less the other, so that a positive one is a higher binding energy. Its initial-state part is the change in the depth of the shell's Kohn–Sham level without a hole, and its final-state part is the rest, which is negative where the hole is better screened. Satellites, multiplets and vibrations are left out.", "method": "Plane-wave PAW DFT in VASP 6.6.1, in r²SCAN, HSE06 and PBEsol, all on that one structure, with a cutoff of 450 eV, real-space projectors, Gaussian smearing of 0.05 eV, the Γ point, and the Coulomb kernel cut off across the vacuum. The PAW files are N_GW, Al_GW, H, F, Hf_sv_GW and C. Each energy is the difference of two self-consistent total energies, with and without the hole (ΔSCF). The hole is spherical and has no spin, and the rest of the core is frozen. The runs have no spin. The electron leaves the slab. Our own classical correction turns the thin slab, with a hole in every cell, into a thick solid with one hole. It treats the hole as a charge in a layered dielectric (after Komsa and Pasquarello, Phys. Rev. Lett. 110, 095505, 2013), whose permittivity is the slab's own answer to a field in r²SCAN. With a hole the bands' fillings are held, with few or no empty bands, so VASP's warnings of too few bands and of their order are expected. The energy is minimised until a step gains under 3 meV, or for at most 16 steps (twice, if those still gain over 30), in PBEsol from the ground state's orbitals, and then in each other functional from the last one's. That aims at the state which grows out of the ground state, though where the hole pulls an empty level down, electrons can drift into it. Charges are Bader's, from critic2, and count the hole's own. They're only a rough guide to a shift, since a hole makes its atom's basin swell, and the border between two atoms of one element moves easily. So a species' gain of Bader electrons overstates what the hole draws from the slab, most of all where its atom is bonded to the surface. A bond here is a distance within about 0.4 Å of the sum of two covalent radii.", "scale": "The calculation gives only differences, so each functional is made to match one measured line of each element, which no shift depends on: Hf 4f7/2 at 14.2 eV from the Fermi level in hafnium (as given by the X-Ray Data Booklet), with HSE06 made to match r²SCAN on HfCl4 gas instead; N 1s at 405.52 eV in NH3 gas (as given by Jana and Herbert, 2023); C 1s at 290.84 eV in CH4 gas (as given by Wang and Chong, 2025); Al 2p3/2 at 72.7 eV from the Fermi level in aluminium (as given by Preobrajenski et al., 2021), with HSE06 made to match r²SCAN on AlCl3 gas instead; F 1s at 694.31 eV in HF gas (as given by Beach, 1985). ", "known_errors": "Our lab check was on OH, water and small molecules on oxides, half of them on TiO₂. r²SCAN missed 14 measured shifts between two lines of one element in one sample by 0.30 eV on average, or 11% of their mean size (HSE06 by 0.31 eV and PBEsol by 0.29 eV), and by 1.1 at most, and had the right sign in 14 of the 14 of 0.2 eV or more. It missed 4 distances between lines of unlike elements by 0.34 eV on average, or 0.16% (HSE06 by 0.26 eV and PBEsol by 0.53 eV), and by 0.5 at most. That met our own marks. It had no case like this one, with such a species on this sort of substrate, so these values' errors may be larger. A transition metal's own line in a compound is less sure: r²SCAN missed 6 measured shifts of Ti, Cr, Fe and Co between gases by 0.45 eV on average, or 18% (HSE06 by 0.30 eV). The scale of Hf and Al is set in a metallic crystal, and carries over to other materials less well. On such scales r²SCAN's binding energies of gases were off from measurements by -0.1 to +0.1 eV for Sn, -1.2 to -0.3 eV for Ti, -1.1 to -0.3 eV for Cr, +0.3 to +0.4 eV for Fe and +0.2 to +0.9 eV for Co (at most 0.3%), and no other element was tested. A distance between such a line and another element's has that error too, and shifts between like compounds should be surer. On the molecules by which we chose the PAW files, r²SCAN's shifts differed on average from those of all-electron PySCF, whose whole core relaxes, by 0.04 eV for Hf (2%; 3 molecules; 0.25 eV in the final-state part alone), 0.04 eV for N (1%; 8 molecules; 0.02 eV in the final-state part alone), 0.05 eV for C (1%; 10 molecules; 0.03 eV in the final-state part alone), 0.15 eV for Al (6%; 6 molecules; 0.09 eV in the final-state part alone) and 0.03 eV for F (3%; 8 molecules; 0.01 eV in the final-state part alone). In tests on a few insulators and semiconductors, a line moved by 0.03 eV on average and 0.16 at most with the holes twice as far apart, at the same coverage (21 holes, in PBEsol); by 0.03 eV on average and 0.10 at most with a thicker slab (9 holes, in PBEsol); by 0.01 eV on average and 0.08 at most with a finer k-mesh (15 holes, in PBEsol); by 0.03 eV on average and 0.13 at most with a cutoff of 600 eV and exact projectors (9 holes, in r²SCAN). Between our thin slabs of one compound, the distance of the substrate's own lines from each other varies by up to about 0.4 eV (0.7 in SrTiO₃). No shift of a surface species from a free molecule was checked against measurements, and such a one also has the error of the face's vacuum level. The lines are for this coverage, and include the field of the species in the other cells. In three PBEsol tests outside metals, a quarter of the coverage moved a line by 0.14 to 0.37 eV, or 14 to 27% of the species' change to the vacuum level. A line also depends on its structure: bonds 0.02 Å shorter moved one molecule's Hf 4f by 0.22 eV.", "doubts_on_the_structure": ["It counts as whole, but has 2 Hf–N bonds stretched by over 18%, and so has gone part of the way to a reaction."], "not_calculated": "The lines of 1 further sort of atom in or beside the species.", "substrate": {"about": "Its own lines are of a hole on one atom near the clean slab's middle, which is only 5 Å under its outermost atoms, moved by their initial-state shifts to the mean of that element's atoms there.", "doubt": "This polar slab has a field of its own, which tilted the inner levels by about 0.38 eV a bilayer in a PBEsol test of one ending. That lowers the top's lines against the substrate's own by roughly 0.55 eV, which isn't taken out, and can be most of a shift.", "binding_energy_eV": {"Al 2p3/2": {"r²SCAN": 80.04, "HSE06": 80.06, "PBEsol": 79.88}, "N 1s": {"r²SCAN": 403.33, "HSE06": 403.48, "PBEsol": 403.47}}, "standard_deviation_of_those_atoms'_levels_in_r²SCAN_eV": {"Al": 0.25, "N": 0.09}, "electronic_permittivity_in_the_slab's_middle_in_r²SCAN": 4.3, "change_of_the_vacuum_level_from_the_clean_face's_in_r²SCAN_eV": -1.1}, "lines": [{"line": "Hf 4f7/2", "atom": "Hf1", "which_is": "Hf in Hf(NMe2)4, bonded to 4 N, and to 2 F of the surface", "atoms_like_it_with_itself": 1, "bond_lengths_ang": {"N": [2.03, 2.03, 2.4, 2.41], "surface F": [2.15, 2.16]}, "height_over_the_clean_face's_outermost_heavy_atom_ang": 1.2, "binding_energy_eV": {"r²SCAN": 22.21, "HSE06": 22.26, "PBEsol": 21.91}, "shifts": [{"from": "free Hf(NMe2)4's Hf bonded to 4 N", "eV": {"r²SCAN": 2.02, "HSE06": 2.07, "PBEsol": 1.99}, "initial-state_part_in_r²SCAN_eV": 2.89, "final-state_part_in_r²SCAN_eV": -0.87}], "in_r²SCAN": {"bader_charge_without_and_with_the_hole_e": [2.47, 2.47], "species'_gain_of_bader_electrons_with_the_hole": 0.18, "correction_for_the_hole's_images_already_included_eV": 3.77}}, {"line": "N 1s", "atom": "N2", "which_is": "N in Hf(NMe2)4, bonded to 2 C and Hf, and to Al of the surface", "atoms_like_it_with_itself": 2, "bond_lengths_ang": {"C": [1.49, 1.5], "Hf": [2.4], "surface Al": [2.0]}, "height_over_the_clean_face's_outermost_heavy_atom_ang": 0.4, "binding_energy_eV": {"r²SCAN": 404.6, "HSE06": 404.73, "PBEsol": 404.74}, "shifts": [{"from": "the substrate's own line", "eV": {"r²SCAN": 1.27, "HSE06": 1.25, "PBEsol": 1.27}, "initial-state_part_in_r²SCAN_eV": 0.96, "final-state_part_in_r²SCAN_eV": 0.31}, {"from": "free Hf(NMe2)4's N bonded to 2 C and Hf", "eV": {"r²SCAN": 1.64, "HSE06": 1.72, "PBEsol": 1.61}, "initial-state_part_in_r²SCAN_eV": 2.72, "final-state_part_in_r²SCAN_eV": -1.08}], "in_r²SCAN": {"bader_charge_without_and_with_the_hole_e": [-1.42, -1.27], "species'_gain_of_bader_electrons_with_the_hole": 0.16, "range_of_the_like_atoms'_initial-state_shifts_from_this_one_eV": [0.0, 0.09], "correction_for_the_hole's_images_already_included_eV": 3.57}}, {"line": "C 1s", "atom": "C3", "which_is": "C in Hf(NMe2)4, bonded to 3 H and N", "atoms_like_it_with_itself": 6, "bond_lengths_ang": {"H": [1.09, 1.1, 1.1], "N": [1.45]}, "height_over_the_clean_face's_outermost_heavy_atom_ang": 3.9, "binding_energy_eV": {"r²SCAN": 291.26, "HSE06": 291.3, "PBEsol": 291.29}, "shifts": [{"from": "free Hf(NMe2)4's C bonded to 3 H and N (the mean of 8 such atoms, at 290.92 eV in r²SCAN, which lie from 290.85 to 290.98)", "eV": {"r²SCAN": 0.35, "HSE06": 0.36, "PBEsol": 0.4}, "initial-state_part_in_r²SCAN_eV": 1.2, "final-state_part_in_r²SCAN_eV": -0.85}], "in_r²SCAN": {"bader_charge_without_and_with_the_hole_e": [0.35, -0.76], "species'_gain_of_bader_electrons_with_the_hole": 0.13, "range_of_the_like_atoms'_initial-state_shifts_from_this_one_eV": [-0.5, 0.02], "correction_for_the_hole's_images_already_included_eV": 4.02}}, {"line": "C 1s", "atom": "C4", "which_is": "C in Hf(NMe2)4, bonded to 3 H and N", "atoms_like_it_with_itself": 2, "bond_lengths_ang": {"H": [1.09, 1.1, 1.1], "N": [1.49]}, "height_over_the_clean_face's_outermost_heavy_atom_ang": 0.7, "binding_energy_eV": {"r²SCAN": 291.42, "HSE06": 291.48, "PBEsol": 291.37}, "shifts": [{"from": "free Hf(NMe2)4's C bonded to 3 H and N (the mean of 8 such atoms, at 290.92 eV in r²SCAN, which lie from 290.85 to 290.98)", "eV": {"r²SCAN": 0.5, "HSE06": 0.55, "PBEsol": 0.48}, "initial-state_part_in_r²SCAN_eV": 1.83, "final-state_part_in_r²SCAN_eV": -1.33}], "in_r²SCAN": {"bader_charge_without_and_with_the_hole_e": [0.24, -0.86], "species'_gain_of_bader_electrons_with_the_hole": 0.13, "range_of_the_like_atoms'_initial-state_shifts_from_this_one_eV": [0.0, 0.2], "correction_for_the_hole's_images_already_included_eV": 3.57}}, {"line": "N 1s", "atom": "N5", "which_is": "N in Hf(NMe2)4, bonded to 2 C and Hf", "atoms_like_it_with_itself": 2, "bond_lengths_ang": {"C": [1.45, 1.46], "Hf": [2.03]}, "height_over_the_clean_face's_outermost_heavy_atom_ang": 2.7, "binding_energy_eV": {"r²SCAN": 403.45, "HSE06": 403.51, "PBEsol": 403.67}, "shifts": [{"from": "the substrate's own line", "eV": {"r²SCAN": 0.12, "HSE06": 0.03, "PBEsol": 0.2}, "initial-state_part_in_r²SCAN_eV": -0.33, "final-state_part_in_r²SCAN_eV": 0.45}, {"from": "free Hf(NMe2)4's N bonded to 2 C and Hf", "eV": {"r²SCAN": 0.49, "HSE06": 0.51, "PBEsol": 0.54}, "initial-state_part_in_r²SCAN_eV": 1.43, "final-state_part_in_r²SCAN_eV": -0.94}], "in_r²SCAN": {"bader_charge_without_and_with_the_hole_e": [-1.29, -1.2], "species'_gain_of_bader_electrons_with_the_hole": 0.14, "correction_for_the_hole's_images_already_included_eV": 3.84}}, {"line": "Al 2p3/2", "atom": "Al6", "which_is": "surface Al bonded to 3 N, and to N of the species", "atoms_like_it_with_itself": 2, "bond_lengths_ang": {"N": [1.92, 1.92, 1.93], "species N": [2.0]}, "height_over_the_clean_face's_outermost_heavy_atom_ang": -1.6, "binding_energy_eV": {"r²SCAN": 80.09, "HSE06": 80.13, "PBEsol": 79.91}, "shifts": [{"from": "the substrate's own line", "eV": {"r²SCAN": 0.05, "HSE06": 0.08, "PBEsol": 0.03}, "initial-state_part_in_r²SCAN_eV": 0.05, "final-state_part_in_r²SCAN_eV": 0.0}], "in_r²SCAN": {"bader_charge_without_and_with_the_hole_e": [2.4, 2.6], "correction_for_the_hole's_images_already_included_eV": 3.37}}, {"line": "F 1s", "atom": "F7", "which_is": "surface F bonded to Al, and to Hf of the species", "atoms_like_it_with_itself": 2, "bond_lengths_ang": {"Al": [1.73], "species Hf": [2.15]}, "height_over_the_clean_face's_outermost_heavy_atom_ang": -0.2, "binding_energy_eV": {"r²SCAN": 692.29, "HSE06": 692.24, "PBEsol": 692.18}, "in_r²SCAN": {"bader_charge_without_and_with_the_hole_e": [-0.85, -0.06], "correction_for_the_hole's_images_already_included_eV": 3.51}}, {"line": "Al 2p3/2", "atom": "Al8", "which_is": "surface Al bonded to F and 3 N", "atoms_like_it_with_itself": 1, "bond_lengths_ang": {"F": [1.66], "N": [1.88, 1.89, 1.91]}, "height_over_the_clean_face's_outermost_heavy_atom_ang": -1.8, "binding_energy_eV": {"r²SCAN": 79.65, "HSE06": 79.67, "PBEsol": 79.48}, "shifts": [{"from": "the substrate's own line", "eV": {"r²SCAN": -0.39, "HSE06": -0.38, "PBEsol": -0.4}, "initial-state_part_in_r²SCAN_eV": -0.74, "final-state_part_in_r²SCAN_eV": 0.35}], "in_r²SCAN": {"bader_charge_without_and_with_the_hole_e": [2.43, 2.79], "correction_for_the_hole's_images_already_included_eV": 3.33}}, {"line": "Al 2p3/2", "atom": "Al9", "which_is": "surface Al bonded to 3 N and F", "atoms_like_it_with_itself": 1, "bond_lengths_ang": {"N": [1.87, 1.88, 1.93], "F": [1.91]}, "height_over_the_clean_face's_outermost_heavy_atom_ang": -1.8, "binding_energy_eV": {"r²SCAN": 80.82, "HSE06": 80.88, "PBEsol": 80.56}, "shifts": [{"from": "the substrate's own line", "eV": {"r²SCAN": 0.78, "HSE06": 0.82, "PBEsol": 0.69}, "initial-state_part_in_r²SCAN_eV": 0.61, "final-state_part_in_r²SCAN_eV": 0.17}], "in_r²SCAN": {"bader_charge_without_and_with_the_hole_e": [2.43, 2.66], "correction_for_the_hole's_images_already_included_eV": 3.33}}, {"line": "F 1s", "atom": "F10", "which_is": "surface F bonded to Al", "atoms_like_it_with_itself": 4, "bond_lengths_ang": {"Al": [1.66]}, "height_over_the_clean_face's_outermost_heavy_atom_ang": -0.1, "binding_energy_eV": {"r²SCAN": 690.37, "HSE06": 690.31, "PBEsol": 690.36}, "in_r²SCAN": {"bader_charge_without_and_with_the_hole_e": [-0.86, -0.02], "range_of_the_like_atoms'_initial-state_shifts_from_this_one_eV": [-0.26, 0.32], "correction_for_the_hole's_images_already_included_eV": 3.45}}], "agreement_of_the_functionals": {"shifts_whose_sign_they_agree_on": 8, "shifts_whose_sign_they_disagree_on": 0, "other_shifts_within_0.1_eV_of_zero_in_one_or_more": 2, "their_mean_span": "0.07 eV, or 10% of the shifts' mean size"}, "clean_face's_top_atoms'_binding_energies_in_r²SCAN_eV": ["F bonded to Al, 0.0 Å deep: 690.78", "Al bonded to 3 N and 2 F, 1.7 Å deep: 81.33", "N bonded to 4 Al, 2.5 Å deep: 402.88", "N bonded to 4 Al, 2.2 Å deep: 403.39", "F bonded to 2 Al, 0.5 Å deep: 692.13", "Al bonded to F and 3 N, 1.7 Å deep: 80.08", "Al bonded to F and 3 N, 1.8 Å deep: 80.69"], "structure": {"about": "In Å, with z along the outward normal. The atoms with lines are numbered, and the rest of the species and the slab's nearest atoms follow.", "cell_ang": [[10.752, 0.0, 0.0], [-5.376, 9.311, 0.0], [0.0, 0.0, 26.0]], "atoms": ["Hf1 0.00 0.00 0.00", "N2 -2.19 0.42 -0.89", "C3 0.79 -1.43 2.63", "C4 -2.45 1.86 -0.58", "N5 -0.01 1.45 1.41", "Al6 2.63 -0.03 -2.85", "F7 0.24 1.60 -1.42", "Al8 2.70 3.13 -3.00", "Al9 2.71 -3.24 -3.01", "F10 2.75 3.07 -1.33", "C -3.02 -0.36 0.08", "H -2.69 -0.15 1.10", "H -4.08 -0.07 0.01", "H -2.94 -1.42 -0.12", "H -3.48 2.15 -0.82", "H -1.70 2.51 -1.05", "H -2.32 2.06 0.48", "C -0.72 1.38 2.68", "C 0.56 2.79 1.25", "H -1.54 2.12 2.71", "H -1.15 0.39 2.83", "H -0.06 1.60 3.52", "H 1.11 2.90 0.33", "H 1.23 3.01 2.09", "H -0.23 3.56 1.25", "C -0.49 -2.84 1.20", "N 0.06 -1.50 1.37", "H -1.06 -2.94 0.29", "H -1.15 -3.08 2.05", "H 0.31 -3.59 1.18", "H 1.21 -0.44 2.80", "H 0.14 -1.68 3.48", "H 1.61 -2.16 2.64", "C 2.46 -1.85 -0.66", "N 2.18 -0.40 -0.93", "C 3.00 0.37 0.06", "H 2.53 -2.03 0.42", "H 1.65 -2.50 -0.99", "H 3.45 -2.16 -1.03", "H 2.66 0.14 1.08", "H 4.06 0.10 -0.01", "H 2.91 1.43 -0.12", "Al 0.05 1.60 -3.14", "N 1.72 -4.64 -3.76", "N 4.50 -3.08 -3.57", "N 4.48 3.12 -3.62", "N 1.80 4.68 -3.62", "N 1.84 1.54 -3.60", "F 3.04 -4.64 -1.75", "N 1.81 -1.62 -3.54", "N 4.44 0.02 -3.52", "Al -2.61 0.08 -2.82", "F 5.37 -1.52 -1.29", "F 5.37 1.57 -1.29", "F -2.61 -3.12 -1.32", "F -0.31 -1.57 -1.44", "Al 2.70 -6.03 -3.01", "F 0.26 -4.53 -1.41", "F 5.57 -4.71 -1.28", "N 1.84 -7.68 -3.48", "N -0.89 3.14 -3.60", "Al 5.39 -1.52 -2.96", "Al -0.03 -1.58 -3.15", "N -0.87 0.04 -3.61", "Al 5.36 1.59 -2.96", "Al 4.50 -3.08 -5.46"]}, "run_times": ["the ground state of a slab in VASP, in PBEsol and then r²SCAN and then HSE06, with its answer to a field (151 atoms): 1,322 s on 16 vCPUs (Intel Xeon).", "a core hole of a slab in VASP, in PBEsol and then r²SCAN and then HSE06, 10 runs (151 atoms): 674 to 1,073 s each on 16 vCPUs (AMD EPYC, Intel Xeon)."]}